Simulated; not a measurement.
{"formula": "Ba4Pt3Cu", "space_group": "Pmm2", "property": "optical response and colour of a metal", "method": {"name": "r²SCAN", "program": "dft", "known_error": "In our tests on 21 metals, its reflectance near 633 nm missed the measured one by 4 percentage points in the median, but by 19 to 28 in copper, TiN and AuAl₂, and in an earlier test by 38 in VN."}, "notes": ["The spectrum is that of independent particles, without local fields or spin–orbit coupling. The free electrons' damping isn't calculated, but taken as 0.1 eV. The transitions between bands are smeared by 0.1 eV, and their lifetimes, which would smooth peaks and dips, are left out.", "A reflectance is a flat surface's at normal incidence, and the colour is that of its mirror reflection in daylight. They and ε are means over polarisations. The film is free-standing and has that mean ε, and the sunlight is AM1.5G. The sphere is far smaller than the wavelength, and a value for a range is a mean over photon energy. The dip is the lowest clear local minimum from 390 to 750 nm, and its place is only rough.", "The lowest plasmon is taken as the first energy at which ε₁ rises through zero with an ε₂ under 2, or under 5 if that zero is sharp. The strongest peak of energy loss can lie far higher."], "values": {"unscreened_plasma_energy_of_free_electrons_eV": 2.92, "least_unscreened_plasma_energy_over_polarisations_eV": 2.32, "polarisation_of_plasmon_and_onset": "along b", "lowest_plasmon_eV": 6.29, "interband_onset_eV": null, "reflectance_percent": {"450 nm": 41, "550 nm": 42, "633 nm": 39, "650 nm": 38}, "permittivity_at_633_nm": {"ε1": 4.4, "ε2": 11}, "dip_in_reflectance": {"wavelength_nm": 660, "reflectance_percent": 38}, "interband_ε2": {"0.5 eV": 11, "0.75 eV": 8.7, "1 eV": 13, "1.25 eV": 15, "1.5 eV": 17, "2 eV": 11, "3 eV": 12, "5 eV": 5.0}, "colour_CIELAB": {"L*": 71, "a*": -3, "b*": 0, "C*": 3}, "sunlight_absorbed_by_an_opaque_piece_percent": 57, "daylight_through_a_10_nm_film_percent": 37, "width_of_hyperbolic_range_eV": 0.0, "absorption_of_a_small_sphere_in_water_um2_per_um3": {"400 to 700 nm": 15, "700 to 1350 nm": 6.2}, "mean_interband_ε2_from_800_to_2500_nm": 13}, "structure": {"cell": {"a": 4.433, "b": 4.637, "c": 11.757}, "sites": [["Ba", "1a", 0, 0, 0], ["Ba", "1b", 0, 0.5, 0.2874], ["Ba", "1c", 0.5, 0, 0.503], ["Ba", "1d", 0.5, 0.5, 0.7696], ["Pt", "1a", 0, 0, 0.7187], ["Pt", "1b", 0, 0.5, 0.5619], ["Pt", "1c", 0.5, 0, 0.1959], ["Cu", "1d", 0.5, 0.5, 0.0935]], "relaxed_in": "r²SCAN", "starting_structure": "a guess, made by putting other elements into a known structure and scaling its cell"}, "ground_state": {"method": "r²SCAN", "program": "dft", "energy_above_hull_meV_per_atom": 45, "magnetic_order": "none"}, "notes_on_the_results": {"notes": ["The free electrons' plasma energy is 2.92 eV (2.9 along a, 3.5 along b and 2.3 along c). The plasmon is given for light polarised along b, where the crystal conducts best. That polarisation's ε₁ first rises through zero at 0.67 eV, but with an ε₂ of 18 that is too damped to count as a plasmon. The lowest zero that is sharp, or has little loss, is the plasmon at 6.29 eV. By axis, the lowest plasmons are: none under 8 eV (a zero at 0.79 eV is too damped) along a, 6.29 eV (a zero at 0.67 eV is too damped) along b and none under 8 eV (a zero at 0.73 eV is too damped) along c.", "Up to 8 eV, the mean ε₂ of the transitions between bands has a local peak of 18 at 1.4 eV. For light polarised along b, the ε₂ of the transitions between bands is already over 1 at 0.3 eV, the lowest energy that is looked at, so no onset is given. A clear window, in which it stays under 1 just above the plasmon, is looked for only where the plasmon lies under 5 eV.", "At 633 nm, by axis, ε is 7.7 + 6.9i along a, −1.2 + 18i along b and 6.8 + 7.8i along c. Depending on the polarisation, it reflects 31% along a, 53% along b and 32% along c, a contrast of 23 points by the unrounded values.", "Between 0.5 and 5 eV, a small sphere of it in water absorbs with its most prominent peak at 0.74 eV, where its cross-section for each volume is 8.1 μm² per μm³ and ε is −2.7 + 6.2i for the polarisation that absorbs most. By 5 eV that cross-section has risen further, to 105. The sphere's plasmon needs ε₁ near −3.5 and a small ε₂.", "From 1.52 eV to 4.37 eV, ε₁ is negative for one polarisation and positive for another, and that is the widest of several such stretches. But to count as hyperbolic it has to be larger in size than ε₂ in both, and no such range is 0.05 eV wide. Within that stretch it comes nearest at 3.29 eV, where ε is 3.7 + 11i along a, −3.3 + 9.4i along b and 1.6 + 16i along c."]}, "run_times": {"this_property": ["r²SCAN single point with independent-particle optics (8 atoms, 240 k-points, 120-point k-mesh for the optics, 159 bands, k·p interpolation between the k-points): 1.9 min on 4 vCPUs (AMD EPYC)."]}}